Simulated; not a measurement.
{"formula": "Y5AgSe4", "space_group": "C2/m", "property": "band gap", "method": {"name": "HSE06, without phonons or spin–orbit coupling", "program": "dft", "known_error": "In our tests HSE06 closed several narrow gaps, of up to 0.3 eV, and an optical one of 0.75 eV. A zero can also be false where the real crystal has a lower symmetry."}, "notes": ["The calculation keeps the crystal's symmetry, so it could miss a gap that needs orbitals or charges to order, or atoms to pair."], "structure": {"cell": {"a": 13.774, "b": 4.04, "c": 10.177, "beta": 120.09}, "sites": [["Ag", "2a", 0, 0, 0], ["Y", "2c", 0, 0, 0.5], ["Y", "4i", 0.1966, 0, 0.2959], ["Y", "4i", 0.3997, 0, 0.1007], ["Se", "4i", 0.1982, 0, 0.7968], ["Se", "4i", 0.3971, 0, 0.5927]], "relaxed_in": "r²SCAN", "starting_structure": "a calculated one from the Alexandria database"}, "values": {"band_gap_eV": 0.0}, "ground_state": {"method": "r²SCAN", "program": "dft", "energy_above_hull_meV_per_atom": 15, "band_gap_eV": 0.0, "magnetic_order": "none"}, "run_times": {"this_property": ["HSE06 single point with band energies (10 atoms, 81 k-points, bands at 13 k-points): 6.3 min on 16 vCPUs (Intel Xeon).", "HSE06 single point (10 atoms, 81 k-points): 2.0 min on 16 vCPUs (AMD EPYC).", "Together these used 2.2 vCPU-hours."]}}